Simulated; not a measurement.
{"formula": "C12H24Ca2N6NiO24", "space_group": "P-1", "property": "electric field gradients and quadrupole couplings", "method": {"name": "r²SCAN+U+rVV10 (U = 2.4 eV on Ni)", "program": "our DFT code", "known_error": "In our tests on 74 crystals, none a known magnet or with a U, 83 quadrupole couplings lay typically 10% from the measured ones, but small ones can be far off, and in four salts with nearly degenerate d orbitals Fe's Mössbauer splittings were mostly 1.6 to 3 times too large."}, "notes": ["The gradients are for atoms at rest. Vzz is the tensor's principal value of largest size. A coupling is the size of eQVzz/h, for the isotope's tabulated quadrupole moment Q (Stone, IAEA, INDC(NDS)-0833, 2021). A site's number counts its element's sites in the structure's order.", "The gradient at Ni is less sure than the known error says. In our repeats of gradients over 0.3 × 10²¹ V/m² that passed our other checks, our DFT code's and VASP's sizes differed by over a quarter at 17 of 48 sites of Ni and 12 of 44 of Ir, against 4% of all others.", "The gradients are those of the magnetic state, whose order, uneven filling of the orbitals or slight distortion can give a site a gradient or an asymmetry that the structure's symmetry forbids. Where it makes a site's atoms differ, the largest is given. An NQR line leaves out the hyperfine field of that order, which would split it.", "Our tests had no ²H, and no ¹⁴N in a molecule. Where water or a CH₃, NH₃ or NH₄ group turns, a measured coupling is an average, and can be far smaller.", "The remaining notes are on the crystal's structure and ground state.", "In our tests on oxides of divalent Mn or Ni, the gap in r²SCAN with a U was mostly too narrow, by up to 1.8 eV.", "r²SCAN+U+rVV10 can choose the wrong magnetic order, or give one to a crystal that really has none."], "caution": "Some of these results are doubtful; see the notes after them.", "structure": {"cell": {"a": 6.5, "b": 7.725, "c": 13.454, "alpha": 79.62, "beta": 84.42, "gamma": 77.01}, "sites": [["Ca", "2i", 0.1435, 0.3392, 0.4061], ["Ni", "1a", 0, 0, 0], ["C", "2i", 0.0338, 0.9418, 0.2112], ["C", "2i", 0.1534, 0.1328, 0.8045], ["C", "2i", 0.2188, 0.2439, 0.617], ["C", "2i", 0.2652, 0.2221, 0.7264], ["C", "2i", 0.3593, 0.1906, 0.9192], ["C", "2i", 0.4661, 0.2847, 0.8404], ["O", "2i", -0.0034, 0.4717, 0.11], ["O", "2i", 0.0569, 0.665, 0.7363], ["O", "2i", 0.09, 0.9186, 0.3002], ["O", "2i", 0.1038, 0.3904, 0.5797], ["O", "2i", 0.1207, 0.019, 0.1336], ["O", "2i", 0.1504, 0.8069, 0.5147], ["O", "2i", 0.1757, 0.5007, 0.2323], ["O", "2i", 0.2048, 0.751, 1.0039], ["O", "2i", 0.3063, 0.1231, 0.5658], ["O", "2i", 0.3627, 0.1025, 0.3318], ["O", "2i", 0.3938, 0.7224, 0.8244], ["O", "2i", 0.4562, 0.44, 0.4047], ["N", "2i", 0.0391, 0.4369, 0.1997], ["N", "2i", 0.2032, 0.1184, 0.9003], ["N", "2i", 0.418, 0.3008, 0.7448], ["H", "2i", 0.142, 0.8361, 0.4415], ["H", "2i", 0.1382, 0.6485, 0.0259], ["H", "2i", 0.1893, 0.9088, 0.5355], ["H", "2i", 0.2774, 0.737, 0.9367], ["H", "2i", 0.2753, 0.0257, 0.311], ["H", "2i", 0.2841, 0.703, 0.7857], ["H", "2i", 0.3949, 0.1782, 0.9975], ["H", "2i", 0.4116, 0.6503, 0.1452], ["H", "2i", 0.4765, 0.023, 0.3714], ["H", "2i", 0.4185, 0.616, 0.5583], ["H", "2i", 0.4972, 0.5329, 0.3504], ["H", "2i", 0.4898, 0.7795, 0.7761]], "relaxed_in": "r²SCAN+U+rVV10 (U = 2.4 eV on Ni)", "starting_structure": "a measured one from the Crystallography Open Database"}, "values": {"sites": {"Ca": {"Vzz_1e21_V_per_m2": 1.71, "asymmetry": 0.63, "isotope": "43Ca", "quadrupole_coupling_size_MHz": 1.68, "highest_NQR_line_MHz": 0.346}, "Ni": {"Vzz_1e21_V_per_m2": -3.5, "asymmetry": 0.25, "isotope": "61Ni", "quadrupole_coupling_size_MHz": 13.7, "highest_NQR_line_MHz": 6.93}, "C1": {"Vzz_1e21_V_per_m2": 3.26, "asymmetry": 0.11}, "C2": {"Vzz_1e21_V_per_m2": 2.2, "asymmetry": 0.85}, "C3": {"Vzz_1e21_V_per_m2": 3.89, "asymmetry": 0.22}, "C4": {"Vzz_1e21_V_per_m2": 2.69, "asymmetry": 0.54}, "C5": {"Vzz_1e21_V_per_m2": 3.12, "asymmetry": 0.82}, "C6": {"Vzz_1e21_V_per_m2": 3.98, "asymmetry": 0.76}, "O1": {"Vzz_1e21_V_per_m2": 20.5, "asymmetry": 0.96, "isotope": "17O", "quadrupole_coupling_size_MHz": 12.7, "highest_NQR_line_MHz": 3.38}, "O2": {"Vzz_1e21_V_per_m2": 22.0, "asymmetry": 0.6, "isotope": "17O", "quadrupole_coupling_size_MHz": 13.6, "highest_NQR_line_MHz": 3.85}, "O3": {"Vzz_1e21_V_per_m2": -11.8, "asymmetry": 0.72, "isotope": "17O", "quadrupole_coupling_size_MHz": 7.31, "highest_NQR_line_MHz": 2.02}, "O4": {"Vzz_1e21_V_per_m2": -11.8, "asymmetry": 0.66, "isotope": "17O", "quadrupole_coupling_size_MHz": 7.29, "highest_NQR_line_MHz": 2.04}, "O5": {"Vzz_1e21_V_per_m2": -11.0, "asymmetry": 0.72, "isotope": "17O", "quadrupole_coupling_size_MHz": 6.78, "highest_NQR_line_MHz": 1.88}, "O6": {"Vzz_1e21_V_per_m2": -14.1, "asymmetry": 0.83, "isotope": "17O", "quadrupole_coupling_size_MHz": 8.76, "highest_NQR_line_MHz": 2.38}, "O7": {"Vzz_1e21_V_per_m2": 21.4, "asymmetry": 0.76, "isotope": "17O", "quadrupole_coupling_size_MHz": 13.3, "highest_NQR_line_MHz": 3.65}, "O8": {"Vzz_1e21_V_per_m2": -12.7, "asymmetry": 0.79, "isotope": "17O", "quadrupole_coupling_size_MHz": 7.86, "highest_NQR_line_MHz": 2.15}, "O9": {"Vzz_1e21_V_per_m2": -11.6, "asymmetry": 0.62, "isotope": "17O", "quadrupole_coupling_size_MHz": 7.16, "highest_NQR_line_MHz": 2.02}, "O10": {"Vzz_1e21_V_per_m2": -11.5, "asymmetry": 0.94, "isotope": "17O", "quadrupole_coupling_size_MHz": 7.11, "highest_NQR_line_MHz": 1.9}, "O11": {"Vzz_1e21_V_per_m2": -14.3, "asymmetry": 0.76, "isotope": "17O", "quadrupole_coupling_size_MHz": 8.82, "highest_NQR_line_MHz": 2.43}, "O12": {"Vzz_1e21_V_per_m2": -14.0, "asymmetry": 0.8, "isotope": "17O", "quadrupole_coupling_size_MHz": 8.66, "highest_NQR_line_MHz": 2.37}, "N1": {"Vzz_1e21_V_per_m2": 0.45, "asymmetry": 0.64, "Vzz_axis": "towards a neighbouring O", "isotope": "14N", "quadrupole_coupling_size_MHz": 0.222, "highest_NQR_line_MHz": 0.202}, "N2": {"Vzz_1e21_V_per_m2": -7.93, "asymmetry": 0.41, "Vzz_axis": "at 58° to its shortest bond (to C)", "isotope": "14N", "quadrupole_coupling_size_MHz": 3.92, "highest_NQR_line_MHz": 3.35}, "N3": {"Vzz_1e21_V_per_m2": -9.47, "asymmetry": 0.36, "Vzz_axis": "at 57° to its shortest bond (to C)", "isotope": "14N", "quadrupole_coupling_size_MHz": 4.68, "highest_NQR_line_MHz": 3.93}, "H1": {"Vzz_1e21_V_per_m2": 3.74, "asymmetry": 0.12, "isotope": "2H", "quadrupole_coupling_size_MHz": 0.259, "highest_NQR_line_MHz": 0.202}, "H2": {"Vzz_1e21_V_per_m2": 3.79, "asymmetry": 0.1, "isotope": "2H", "quadrupole_coupling_size_MHz": 0.262, "highest_NQR_line_MHz": 0.203}, "H3": {"Vzz_1e21_V_per_m2": 3.91, "asymmetry": 0.11, "isotope": "2H", "quadrupole_coupling_size_MHz": 0.27, "highest_NQR_line_MHz": 0.21}, "H4": {"Vzz_1e21_V_per_m2": 2.94, "asymmetry": 0.14, "isotope": "2H", "quadrupole_coupling_size_MHz": 0.203, "highest_NQR_line_MHz": 0.159}, "H5": {"Vzz_1e21_V_per_m2": 2.76, "asymmetry": 0.13, "isotope": "2H", "quadrupole_coupling_size_MHz": 0.191, "highest_NQR_line_MHz": 0.149}, "H6": {"Vzz_1e21_V_per_m2": 3.63, "asymmetry": 0.14, "isotope": "2H", "quadrupole_coupling_size_MHz": 0.251, "highest_NQR_line_MHz": 0.196}, "H7": {"Vzz_1e21_V_per_m2": 2.78, "asymmetry": 0.06, "isotope": "2H", "quadrupole_coupling_size_MHz": 0.192, "highest_NQR_line_MHz": 0.147}, "H8": {"Vzz_1e21_V_per_m2": 2.71, "asymmetry": 0.05, "isotope": "2H", "quadrupole_coupling_size_MHz": 0.188, "highest_NQR_line_MHz": 0.143}, "H9": {"Vzz_1e21_V_per_m2": 3.35, "asymmetry": 0.1, "isotope": "2H", "quadrupole_coupling_size_MHz": 0.231, "highest_NQR_line_MHz": 0.18}, "H10": {"Vzz_1e21_V_per_m2": 3.96, "asymmetry": 0.12, "isotope": "2H", "quadrupole_coupling_size_MHz": 0.274, "highest_NQR_line_MHz": 0.214}, "H11": {"Vzz_1e21_V_per_m2": 3.04, "asymmetry": 0.16, "isotope": "2H", "quadrupole_coupling_size_MHz": 0.21, "highest_NQR_line_MHz": 0.166}, "H12": {"Vzz_1e21_V_per_m2": 3.71, "asymmetry": 0.12, "isotope": "2H", "quadrupole_coupling_size_MHz": 0.256, "highest_NQR_line_MHz": 0.2}}}, "ground_state": {"method": "r²SCAN+U+rVV10", "program": "our DFT code", "energy_above_hull_meV_per_atom": 239, "magnetic_order": "ferromagnetic", "kind_of_order_is_decided_in_this_method": false}, "notes_on_the_results": {"notes": ["By Löwdin's projections, N1's p orbital along the axis of Vzz holds 0.98 electrons, and the two across it 1.07 each on average; N2's p orbital along the axis of Vzz holds 1.57 electrons, and the two across it 1.17 each on average; N3's p orbital along the axis of Vzz holds 1.57 electrons, and the two across it 1.14 each on average. These counts move charge from anions to cations, so they compare only between sites with like neighbours, and to about 0.03 electron. In our tests such counts followed large changes of a gradient, but not always those of about 10%.", "Where the asymmetry is near 1, Vzz's sign and axis say little.", "The remaining notes are on the crystal's structure and ground state.", "Its volume ends 6% smaller than in the measured structure from which it began. The calculation leaves out thermal and zero-point expansion.", "The magnetic order is undecided, since the lowest states are too close to rank with confidence."]}, "run_times": {"this_property": ["Our DFT code, r²SCAN+U+rVV10 single point with electric field gradients (69 atoms, 80 k-points, spin-polarised): 5.9 min on 16 vCPUs (Intel Xeon).", "Our DFT code, r²SCAN+U+rVV10 single point (69 atoms, 80 k-points, spin-polarised): 3.3 min on 16 vCPUs (AMD EPYC).", "Together these used 2.4 vCPU-hours."]}}